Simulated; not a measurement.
{"formula": "LaMg3As3", "space_group": "P6_3/mmc", "property": "band gap under pressure", "method": {"name": "r²SCAN+rVV10, from cells of slightly less and more volume with the shape and atoms relaxed, at 0 K", "program": "dft", "known_error": "In our tests of r²SCAN on nine mostly stiff crystals without moments, the gap's dE/d ln V was on average 1.0 eV from the measured one and its dE/dP 7 meV per GPa, though a soft crystal's error per GPa can be many times that."}, "caution": "The crystal's structure or ground state is in some doubt; see the notes after the results.", "values": {"gap_slope_with_pressure_meV_per_GPa": -31.9, "gap_slope_with_log_volume_eV": 1.87, "least_direct_gap_slope_with_log_volume_eV": 1.73, "hydrostatic_bulk_modulus_GPa": 58.6}, "structure": {"cell": {"a": 4.36, "c": 21.48}, "sites": [["La", "2a", 0, 0, 0], ["Mg", "2c", "1/3", "2/3", 0.25], ["Mg", "4f", "1/3", "2/3", 0.6314], ["As", "2d", "1/3", "2/3", 0.75], ["As", "4f", "1/3", "2/3", 0.083]], "relaxed_in": "r²SCAN+rVV10", "starting_structure": "a calculated one, made by putting other elements into a structure from the Materials Project or the Crystallography Open Database and relaxing it with the learned potential PET-OMat"}, "ground_state": {"method": "r²SCAN+rVV10", "program": "dft", "energy_above_hull_meV_per_atom": 19, "band_gap_eV": 1.06, "magnetic_order": "none"}, "notes_on_the_results": {"notes": ["With 2% less and more volume (steps of 0.02 in ln V), and the shape and atoms relaxed, the pressure changes by +1.22 and −1.13 GPa, which is a bulk modulus of 58.6 GPa. Each 1% of volume changes a by 0.30% and c by 0.41%.", "The r²SCAN+rVV10 gap changes by −38 meV when squeezed and by +37 meV when stretched, so dE/d ln V is 1.87 eV and dE/dP is −31.9 meV per GPa.", "The least direct gap changes by −35 meV when squeezed and by +34 meV when stretched, so its dE/d ln V is 1.73 eV and its dE/dP is −29.5 meV per GPa.", "The remaining notes are on the crystal's structure and ground state.", "At its size, the gap in r²SCAN+rVV10 is typically 20 to 40% too narrow, by our tests, and can be under half the real one."]}, "run_times": {"this_property": ["r²SCAN+rVV10 relaxation in a fixed cell, 5 runs (14 atoms, 162 k-points): from 9 s (1 step) to 16 s (3 steps) on 16 vCPUs (AMD EPYC), summing to 62 s.", "r²SCAN+rVV10 single point with band energies, 3 runs (14 atoms, 54 k-points, bands at 27 k-points): 7 to 8 s each on 16 vCPUs (AMD EPYC), summing to 23 s.", "Together these used 23 vCPU-minutes."]}}